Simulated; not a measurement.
{"formula": "ZnIn4Ga", "space_group": "I422", "property": "surface energy and work function", "of": {"face": "(1 0 0)", "terminations": ["ZnGa, with 2 In at 1.09 Å beneath it as cut", "2 In, with 2 In at 1.34 Å beneath it as cut"]}, "method": {"name": "r²SCAN on a slab", "program": "dft", "known_error": "In our r²SCAN tests, work functions were 0.2 eV too low on average and up to 0.7 (37 faces of 16 crystals), and five elements' mean surface energies within 21% of measurement; compounds' are untested."}, "notes": ["The surface stress is rough: in our test on one face of a metal, it went from 0.8 to 1.9 N/m with the mesh and the thickness.", "The cut breaks 15.3 In–In (3.09 to 3.54 Å), 10.2 In–Ga (3.00 Å) and 10.2 Zn–In (3.00 Å) bonds per nm², for the two new faces together.", "The slab's two sides differ, so its energy and stress are their means, and any pair of numbers is in the order of the terminations.", "The slab is bare and stoichiometric. A learned potential (PET-OMat) chose its cut and starting positions, from which r²SCAN relaxed it, with its middle held. A reconstruction may have been missed, and no other thickness was tried."], "caution": "Some of these results are doubtful; see the notes after them.", "values": {"mean_surface_energy_J_per_m2": 0.49, "work_function_eV": [4.22, 4.11], "mean_tensile_surface_stress_averaged_over_directions_N_per_m": 1.4, "outer_atoms_move_out_from_slab_middle_A": [{"Zn": -0.47, "Ga": -0.09}, {"In": -0.11}]}, "structure": {"cell": {"a": 7.047, "c": 5.557}, "sites": [["Zn", "2a", 0, 0, 0], ["In", "8j", 0.1552, 0.6552, 0.25], ["Ga", "2b", 0, 0, 0.5]], "relaxed_in": "r²SCAN", "starting_structure": "a calculated one from the Alexandria database", "slab": {"atoms": 24, "thickness_A": 14.1, "surface_cell": {"a": 5.56, "b": 7.05, "gamma": 90.0}}}, "ground_state": {"method": "r²SCAN", "program": "dft", "energy_above_hull_meV_per_atom": 59, "magnetic_order": "none"}, "notes_on_the_results": {"notes": ["Another cut of this face, which the learned potential puts about as low or lower, wasn't calculated to the end or failed a check."]}, "run_times": {"this_property": ["The learned potential PET-OMat, first guess at the structure, which DFT may not use (6 atoms): 13 s on 4 vCPUs (AMD EPYC).", "The learned potential PET-OMat, screening and relaxations of candidate slabs, 3 runs (at most 112 atoms): from 54 s (1 face) to 4.8 min (13 faces) on 16 vCPUs (AMD EPYC), summing to 6.6 min.", "r²SCAN relaxation in a fixed cell, 8 runs (cell with vacuum): from 59 s (18 atoms, 49 k-points, 4 steps) to 4.8 min (48 atoms, 30 k-points, 6 steps) on 16 vCPUs, summing to 18 min.", "r²SCAN single point, 13 runs: from 55 s (18 atoms, 100 k-points, cell with vacuum) to 3.7 min (48 atoms, 50 k-points, cell with vacuum) on 16 vCPUs, summing to 25 min.", "r²SCAN single point, 3 runs (6 atoms): from 1.8 min (1,400 k-points) to 2.8 min (1,520 k-points) on 4 vCPUs (Intel Xeon), summing to 6.4 min.", "Together these used 14 vCPU-hours.", "These runs were for 8 cuts of its faces together."]}}